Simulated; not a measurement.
{"property": "how strain changes a point defect's energies", "host": "B2 RuAl", "formula": "RuAl", "defect": "Mo on a site of Al", "symbol": "Mo_Al", "method": "Plane-wave PAW DFT, in a supercell of 128 sites with 6×6×6 k-points, Methfessel–Paxton smearing of 0.2 eV and the defect's own symmetry, at 0 K and without vibrations, dispersion or spin–orbit coupling. It started on that site and was rattled and relaxed, and no other site was searched. PBEsol relaxed the atoms to 0.005 eV/Å without strain, and to 0.01 at each strain of the series. r²SCAN and RPBE each moved the atoms again, without strain. Each method has its own lattice and elastic constants, and its cutoff's middle is 390 eV in PBEsol, 450 eV in r²SCAN and 390 eV in RPBE. Each relaxed cell was searched for lower electronic states of that symmetry. A strained one starts from the unstrained structure and magnetic order, so another form may come lower under strain. Dipoles come from the stress less the perfect supercell's, averaged over the defect's own symmetry.", "known_error": "On about 4×4×4 k-points the main method (PBEsol, or RPBE in Fe, Co and Ni) missed 63 measured volumes of solutes and vacancies in elemental metals by just over 25% of their mean size on average, with every clear sign right, which narrowly fails a mark that was set beforehand. It was worst in iron and for both vacancies that were checked, whose contractions came out about twice the measured ones. No compound was checked. The series' departures from straight lines depend on the k-mesh, and are unsure.", "definitions": "Strain and stress are positive in tension. The conventional cell's a lies along x and its b in the plane of x and y, and tensors are listed as xx, yy, zz, yz, xz and xy. The elastic dipole is minus the formation energy's slope in the strain, with the atoms' chemical potentials fixed. The relaxation volume is that energy's slope in the pressure, where 1 Å³ is 6.24 meV/GPa. It's the crystal's change of volume at a fixed number of sites. An atom's listed neighbours are only its nearest, and may leave out bonds that are over about a tenth longer. Under biaxial strain the crystal is a film on the named plane with a free face, and under uniaxial stress a bar along the named direction with free sides, both by linear elasticity.", "notes": [], "host_crystal": {"space_group": "Pm-3m", "a_b_c_Å": {"PBEsol": [2.976, 2.976, 2.976], "r²SCAN": [2.983, 2.983, 2.983], "RPBE": [3.021, 3.021, 3.021]}, "volume_per_atom_Å3": {"PBEsol": 13.18, "r²SCAN": 13.27, "RPBE": 13.79}, "bulk_modulus_GPa": {"PBEsol": 219, "r²SCAN": 221, "RPBE": 194}, "elastic_constants_in_PBEsol_GPa": {"C11": 337, "C12": 160, "C44": 136}}, "structure_in_PBEsol": {"point_group_within_0.04_Å": "m-3m", "in_words": "One Mo has 8 Ru at 2.59 Å, and lies on a site of Al, which in the perfect crystal has 8 neighbours at a mean 2.58 Å.", "nearest_atoms_Å": ["Mo 0.00 0.00 0.00", "Ru -1.49 -1.49 -1.49", "Ru -1.49 -1.49 1.49", "Ru 1.49 -1.49 -1.49", "Ru 1.49 -1.49 1.49", "Ru -1.49 1.49 -1.49", "Ru 1.49 1.49 -1.49", "Ru -1.49 1.49 1.49", "Ru 1.49 1.49 1.49"]}, "Bader_charges_and_volumes_in_PBEsol": "Mo +0.79 e and 12.6 Å³; the perfect host's Al +1.95 e and 5.3 Å³; the perfect host's Ru -1.95 e and 21.1 Å³", "elastic_dipole_eV": {"PBEsol": [3.8, 3.8, 3.8, 0.0, 0.0, 0.0], "r²SCAN": [4.4, 4.4, 4.4, 0.0, 0.0, 0.0], "RPBE": [3.4, 3.4, 3.4, 0.0, 0.0, 0.0]}, "relaxation_volume_Å3": {"PBEsol": 2.8, "r²SCAN": 3.2, "RPBE": 2.8}, "slopes_of_the_formation_energy": {"meV_per_%_of_biaxial_strain": {"(0 0 1)": {"PBEsol": -40, "r²SCAN": -47, "RPBE": -36}}, "meV_per_%_of_strain_under_uniaxial_stress": {"[1 0 0]": {"PBEsol": -13, "r²SCAN": -16, "RPBE": -12}}}, "agreement_of_the_methods": "Each of the defect's volumes and slopes has 3 methods. Of the 3 that aren't close to zero, they agree on every sign, and their range is a median 23% of the largest size.", "series_in_PBEsol": {"hydrostatic_pressure": {"volume_change_%": [-1.5, 0.0, 1.5], "pressure_GPa": [3.41, 0.0, -3.17], "defect": {"change_in_formation_energy_meV": [60, 0, -54], "mean_distance_from_Mo_to_its_8_nearest_Ru_Å": [2.577, 2.588, 2.598]}}, "biaxial_strain_on_(0 0 1)": {"strain_%": [-2.0, -1.0, 0.0, 1.0, 2.0], "stress_GPa": [-7.35, -3.56, 0.0, 3.35, 6.53], "volume_change_per_unit_strain": 1.05, "defect": {"change_in_formation_energy_meV": [101, 45, 0, -34, -54], "mean_distance_from_Mo_to_its_8_nearest_Ru_Å": [2.573, 2.581, 2.588, 2.595, 2.603]}}, "uniaxial_stress_along_[1 0 0]": {"strain_%": [-1.0, 0.0, 1.0], "stress_GPa": [-2.4, 0.0, 2.28], "volume_change_per_unit_strain": 0.36, "defect": {"change_in_formation_energy_meV": [16, 0, -12], "mean_distance_from_Mo_to_its_8_nearest_Ru_Å": [2.585, 2.588, 2.59]}}}, "run_times": ["PBEsol relaxation, in the DFT code (128 atoms): 30 s on 32 vCPUs (AMD EPYC).", "PBEsol relaxation and search for lower states of the perfect supercell, in the DFT code (128 atoms): 69 s on 32 vCPUs (AMD EPYC).", "PBEsol relaxation and search for lower states, in the DFT code (128 atoms): 293 s on 32 vCPUs (AMD EPYC).", "PBEsol relaxations and searches for lower states under strain of the perfect supercell, in the DFT code, 3 runs (128 atoms): 167 to 805 s each on 32 vCPUs (AMD EPYC).", "PBEsol relaxations and searches for lower states under strain, in the DFT code, 3 runs (128 atoms): 652 to 1,962 s each on 32 vCPUs (AMD EPYC, Intel Xeon).", "r²SCAN relaxation and search for lower states of the perfect supercell, in the DFT code (128 atoms): 114 s on 32 vCPUs (AMD EPYC).", "r²SCAN relaxation and search for lower states, in the DFT code (128 atoms): 695 s on 32 vCPUs (AMD EPYC).", "RPBE relaxation and search for lower states of the perfect supercell, in the DFT code (128 atoms): 80 s on 32 vCPUs (AMD EPYC).", "RPBE relaxation and search for lower states, in the DFT code (128 atoms): 362 s on 32 vCPUs (AMD EPYC)."]}